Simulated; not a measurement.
{"material": "amorphous Sm₂O₃ on 4H-SiC", "family": "amorphous insulators on GaN and silicon carbide", "design": {"channel": "4H-SiC", "host": "Sm", "guest": null, "share": 0.4, "nitrogen": 0}, "what": "one cell of amorphous Sm₂O₃", "formula": "Sm38O57", "method": "Quenched from the melt with the learned potential PET-MAD, which also gave the vibrations, and relaxed with its cell in r²SCAN (our DFT code). The gap with vibrations is from one snapshot, so its difference from the gap at rest is noisy. A gap is at Γ. It passes over one filled level for every 20 anions, and up to as many empty ones that are spread over fewer than ten atoms. The optical permittivity is from r²SCAN in VASP.", "check_against_measurements": {"summary": "Barriers for holes were compared with 18 photoemission values from three groups, mostly of simple oxides on GaN. A change of insulator within one group's values was 0.63 eV off, against 1.03 eV for predicting no change, but among the metal oxides alone it was hardly better than predicting no change. Barriers for electrons failed the same check (1.6 eV off, no better than no change), and oxynitrides, the interface's own dipole and the other properties are unchecked.", "properties": {"barrier for holes": {"bar": "missed, with an error in a change of 0.63 eV, where 0.5 was allowed and predicting no change gives 1.03", "least_change_taken_as_resolved": "0.65 eV"}}, "failed": {"barrier for electrons": "an error in a change of 1.63 eV, against a bar of 0.50 and 1.60 for predicting no change"}}, "known_limit": "Against 12 measured cases on GaN and SiC, ten of this method's conduction edges were within about 0.8 eV, as often high as low. MgO's was about 3 eV too low, and that of an oxide of Al and Ti 1.5 eV too high. So a change in the barrier for electrons between insulators was no better than predicting none. Where our DFT code holds a lanthanide's 4f shell in the core, it uses pslibrary's PAW files with an added f projector. That projector was set by agreement with VASP, so a repeat in VASP isn't wholly independent.", "caveats": ["The learned potential treated Sm as Y. DFT has Sm with its 4f shell in the core, so the edges leave out any 4f levels.", "By our own rule, a cell is partly crystallised if its cations' strongest Bragg peak is over half a perfect crystal's. Glassy ones have 0.15 to 0.4 of it, and some lie between.", "The hybrid's gaps of these glasses can miss those of real films by about 2 eV either way. Silica's is 9.9 eV against a measured 8.9 (Afanas'ev and Stesmans, 2000), and MgO's barriers on GaN are 2.3 eV for holes and 0.1 for electrons, against a measured 1.2 and 2.8 (Supardan and colleagues, 2019)."], "quench_ps": 13.8, "partly_crystallised": true, "density_g_cm3": 7.013, "optical_permittivity_zz": 3.966, "gap_ev": {"r2scan": 3.496, "hse06": 4.44, "dielectric_dependent_pbe0": 5.179, "dielectric_dependent_pbe0_with_vibrations": 4.968}, "cations": {"Sm": {"anions_around": 5.947, "median_bond_angstrom": 2.342}}, "largest_force_left_ev_angstrom": 0.041, "structure_from_learned_potential": {"lattice_angstrom": [[11.32, 0.0, 0.0], [0.0, 11.32, 0.0], [0.0, 0.0, 11.32]], "sites_fractional": [["O", 0.5034, 0.069, 0.6675], ["O", 0.8022, 0.3165, 0.1766], ["Sm", 0.1226, 0.142, 0.6724], ["Sm", 0.6474, 0.8094, 0.8905], ["Sm", 0.7723, 0.7394, 0.4569], ["O", 0.2144, 0.4512, 0.2751], ["Sm", 0.0198, 0.587, 0.5599], ["O", 0.387, 0.1268, 0.8767], ["Sm", 0.4848, 0.5281, 0.8967], ["Sm", 0.3772, 0.3467, 0.2418], ["Sm", 0.4947, 0.08, 0.0445], ["Sm", 0.7987, 0.9349, 0.143], ["O", 0.337, 0.7847, 0.6952], ["O", 0.8911, 0.068, 0.0309], ["Sm", 0.1975, 0.6953, 0.8118], ["Sm", 0.2678, 0.2589, 0.9479], ["Sm", 0.3753, 0.9642, 0.7778], ["O", 0.3915, 0.5566, 0.5275], ["O", 0.9919, 0.0267, 0.79], ["O", 0.466, 0.5175, 0.2863], ["O", 0.2333, 0.277, 0.5564], ["Sm", 0.2113, 0.8454, 0.5393], ["Sm", 0.903, 0.8421, 0.7152], ["O", 0.2829, 0.1933, 0.3351], ["O", 0.1474, 0.116, 0.0541], ["Sm", 0.5613, 0.4573, 0.4541], ["O", 0.7189, 0.7694, 0.0734], ["O", 0.9695, 0.5747, 0.1653], ["Sm", 0.9427, 0.0279, 0.4167], ["O", 0.006, 0.1779, 0.5311], ["O", 0.8657, 0.8775, 0.3081], ["Sm", 0.1211, 0.2989, 0.3993], ["Sm", 0.8142, 0.1171, 0.8473], ["Sm", 0.7103, 0.3475, 0.9994], ["Sm", 0.8583, 0.4805, 0.3094], ["O", 0.5625, 0.6712, 0.7869], ["Sm", 0.0277, 0.4225, 0.8365], ["O", 0.0563, 0.6021, 0.9283], ["O", 0.6016, 0.5023, 0.0451], ["Sm", 0.4048, 0.1712, 0.5051], ["Sm", 0.3173, 0.6362, 0.3455], ["Sm", 0.8992, 0.679, 0.0185], ["Sm", 0.6727, 0.0212, 0.5742], ["O", 0.2075, 0.713, 0.19], ["O", 0.7069, 0.5995, 0.3256], ["O", 0.782, 0.129, 0.4431], ["O", 0.0828, 0.7784, 0.6768], ["O", 0.3219, 0.6246, 0.9697], ["O", 0.1532, 0.6835, 0.4428], ["O", 0.2214, 0.8715, 0.914], ["O", 0.8512, 0.9191, 0.552], ["O", 0.1474, 0.2797, 0.7954], ["O", 0.6393, 0.4167, 0.8228], ["Sm", 0.6682, 0.2002, 0.3144], ["Sm", 0.3399, 0.8051, 0.0661], ["O", 0.8849, 0.303, 0.9253], ["O", 0.1163, 0.9315, 0.3715], ["Sm", 0.0376, 0.7571, 0.2882], ["O", 0.9285, 0.6452, 0.394], ["O", 0.6086, 0.8433, 0.4896], ["O", 0.642, 0.1772, 0.9394], ["O", 0.9799, 0.4169, 0.4504], ["Sm", 0.8475, 0.2947, 0.5583], ["O", 0.3741, 0.8059, 0.4394], ["O", 0.3669, 0.9784, 0.1748], ["O", 0.5463, 0.069, 0.4229], ["O", 0.7329, 0.19, 0.6864], ["O", 0.7334, 0.3671, 0.4239], ["O", 0.8129, 0.7041, 0.848], ["O", 0.2601, 0.0226, 0.621], ["O", 0.3838, 0.3807, 0.8297], ["O", 0.1165, 0.3672, 0.0273], ["O", 0.978, 0.8384, 0.0803], ["O", 0.0305, 0.1679, 0.2771], ["Sm", 0.5954, 0.6285, 0.1834], ["Sm", 0.9768, 0.2365, 0.096], ["O", 0.8978, 0.4424, 0.6899], ["O", 0.8609, 0.6811, 0.6177], ["O", 0.4824, 0.9003, 0.9458], ["Sm", 0.5429, 0.2423, 0.7675], ["O", 0.507, 0.2896, 0.3627], ["Sm", 0.1996, 0.0571, 0.2387], ["Sm", 0.0626, 0.9722, 0.9636], ["Sm", 0.4882, 0.7168, 0.5907], ["Sm", 0.4972, 0.9108, 0.3271], ["O", 0.1546, 0.5293, 0.7058], ["O", 0.7368, 0.9436, 0.7873], ["O", 0.4799, 0.3241, 0.6002], ["O", 0.4135, 0.2557, 0.0826], ["Sm", 0.7409, 0.5632, 0.723], ["O", 0.4621, 0.7554, 0.2099], ["O", 0.6429, 0.598, 0.5631], ["Sm", 0.1527, 0.543, 0.0993], ["Sm", 0.3087, 0.4208, 0.6522], ["O", 0.6346, 0.0354, 0.1868]]}, "structure_after_r2scan": {"lattice_angstrom": [[11.619, -0.328, 0.14], [-0.328, 11.551, 0.335], [0.14, 0.335, 11.709]], "sites_fractional": [["O", 0.5037, 0.0731, 0.668], ["O", 0.8038, 0.3125, 0.1788], ["Sm", 0.1241, 0.1416, 0.6697], ["Sm", 0.6433, 0.8066, 0.889], ["Sm", 0.7718, 0.7397, 0.4595], ["O", 0.2193, 0.4475, 0.266], ["Sm", 0.0175, 0.5852, 0.5611], ["O", 0.3867, 0.1285, 0.8771], ["Sm", 0.4824, 0.5225, 0.9073], ["Sm", 0.3857, 0.3495, 0.2341], ["Sm", 0.494, 0.079, 0.0429], ["Sm", 0.7943, 0.9328, 0.1448], ["O", 0.339, 0.7889, 0.6933], ["O", 0.8944, 0.0656, 0.0292], ["Sm", 0.1965, 0.6961, 0.8112], ["Sm", 0.2686, 0.2591, 0.9459], ["Sm", 0.3726, 0.9648, 0.7788], ["O", 0.3919, 0.5568, 0.5245], ["O", 0.9911, 0.0248, 0.793], ["O", 0.464, 0.519, 0.2916], ["O", 0.234, 0.2799, 0.5492], ["Sm", 0.2145, 0.8488, 0.5345], ["Sm", 0.9056, 0.8425, 0.7154], ["O", 0.285, 0.1955, 0.3337], ["O", 0.1477, 0.1155, 0.0552], ["Sm", 0.5626, 0.4599, 0.4536], ["O", 0.7186, 0.7716, 0.0685], ["O", 0.9711, 0.5767, 0.1672], ["Sm", 0.9421, 0.0292, 0.4147], ["O", 0.006, 0.1755, 0.5315], ["O", 0.8654, 0.8783, 0.3088], ["Sm", 0.1239, 0.3024, 0.3936], ["Sm", 0.8141, 0.118, 0.847], ["Sm", 0.7054, 0.3412, 0.0055], ["Sm", 0.8573, 0.4821, 0.3119], ["O", 0.5595, 0.6666, 0.7874], ["Sm", 0.0287, 0.4214, 0.8356], ["O", 0.0485, 0.5996, 0.9278], ["O", 0.6057, 0.5023, 0.0521], ["Sm", 0.4039, 0.171, 0.5067], ["Sm", 0.3184, 0.6381, 0.3445], ["Sm", 0.8953, 0.6754, 0.019], ["Sm", 0.6704, 0.0184, 0.578], ["O", 0.205, 0.711, 0.1903], ["O", 0.7033, 0.5968, 0.3279], ["O", 0.7838, 0.1299, 0.4455], ["O", 0.0853, 0.7808, 0.6769], ["O", 0.3188, 0.6209, 0.9778], ["O", 0.1521, 0.6864, 0.4398], ["O", 0.221, 0.8711, 0.9134], ["O", 0.8458, 0.9166, 0.5533], ["O", 0.152, 0.2825, 0.789], ["O", 0.6357, 0.4142, 0.8345], ["Sm", 0.6695, 0.2025, 0.3176], ["Sm", 0.3394, 0.8047, 0.0674], ["O", 0.8795, 0.3028, 0.9283], ["O", 0.1147, 0.9324, 0.3717], ["Sm", 0.039, 0.7591, 0.2856], ["O", 0.9242, 0.6438, 0.3961], ["O", 0.6091, 0.8441, 0.4863], ["O", 0.6462, 0.17, 0.938], ["O", 0.9841, 0.4188, 0.4468], ["Sm", 0.8509, 0.293, 0.5581], ["O", 0.3752, 0.8032, 0.4405], ["O", 0.3652, 0.9759, 0.1751], ["O", 0.5443, 0.0694, 0.4274], ["O", 0.7302, 0.1909, 0.6891], ["O", 0.7319, 0.3634, 0.4291], ["O", 0.8083, 0.7036, 0.8475], ["O", 0.2624, 0.0283, 0.6175], ["O", 0.3858, 0.383, 0.8249], ["O", 0.1163, 0.3658, 0.02], ["O", 0.9743, 0.8348, 0.0826], ["O", 0.0348, 0.1693, 0.2762], ["Sm", 0.5958, 0.6315, 0.184], ["Sm", 0.9742, 0.2343, 0.0972], ["O", 0.8983, 0.442, 0.6879], ["O", 0.8654, 0.6826, 0.6174], ["O", 0.4839, 0.9033, 0.9443], ["Sm", 0.5428, 0.2432, 0.7666], ["O", 0.5093, 0.2923, 0.3593], ["Sm", 0.2034, 0.0604, 0.2377], ["Sm", 0.065, 0.9723, 0.9639], ["Sm", 0.4858, 0.7146, 0.5917], ["Sm", 0.502, 0.9147, 0.3256], ["O", 0.1564, 0.5334, 0.7064], ["O", 0.7364, 0.9435, 0.7815], ["O", 0.477, 0.3254, 0.5999], ["O", 0.4248, 0.2628, 0.0727], ["Sm", 0.7407, 0.561, 0.7261], ["O", 0.4602, 0.7543, 0.213], ["O", 0.643, 0.5987, 0.5679], ["Sm", 0.1522, 0.542, 0.0983], ["Sm", 0.3037, 0.4189, 0.6535], ["O", 0.6335, 0.0337, 0.1907]]}, "run_times": ["r²SCAN and HSE06 on the channel's crystal in our DFT code (8 atoms): 8 s on 16 vCPUs (Intel Xeon).", "melt, quench and vibrations of the glass with PET-MAD, 6 runs (95 atoms): 1,280 to 1,773 s each on 4 vCPUs (AMD EPYC).", "r²SCAN relaxation of the glass in our DFT code, 6 runs (95 atoms): 160 to 521 s each on 16 vCPUs (AMD EPYC, Intel Xeon).", "levels of the glass in our DFT code, once with HSE06 and twice with dielectric-dependent PBE0, 6 runs (95 atoms): 225 to 435 s each on 16 vCPUs (AMD EPYC, Intel Xeon).", "melt and quench of the insulator on the channel with PET-MAD, 10 runs (270 atoms): 891 to 1,647 s each on 16 vCPUs (AMD EPYC, Intel Xeon).", "r²SCAN relaxation of the stack in our DFT code, 10 runs (366 atoms): 288 to 755 s each on 16 vCPUs (AMD EPYC, Intel Xeon)."]}